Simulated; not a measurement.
{"formula": "ScZrS3", "space_group": "P-6c2", "property": "band gap", "method": {"name": "HSE06, without phonons or spin–orbit coupling", "program": "dft", "known_error": "In our tests HSE06 closed several narrow gaps, of up to 0.3 eV, and an optical one of 0.75 eV. A zero can also be false where the real crystal has a lower symmetry."}, "notes": ["The calculation keeps the crystal's symmetry, so it could miss a gap that needs orbitals or charges to order, or atoms to pair."], "structure": {"cell": {"a": 6.357, "c": 6.282}, "sites": [["Sc", "2a", 0, 0, 0], ["Zr", "2c", "1/3", "2/3", 0], ["S", "6k", 0.0166, 0.3313, 0.25]], "relaxed_in": "r²SCAN", "starting_structure": "a calculated one from the Alexandria database"}, "values": {"band_gap_eV": 0.0}, "ground_state": {"method": "r²SCAN", "program": "dft", "energy_above_hull_meV_per_atom": 83, "band_gap_eV": 0.0, "magnetic_order": "none"}, "run_times": {"this_property": ["HSE06 single point with band energies (10 atoms, 5×5×5 k-mesh, bands at 7 k-points): 82 s on 16 vCPUs (Intel Xeon)."]}}